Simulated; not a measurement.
{"formula": "FeSeO4", "space_group": "Cmcm", "property": "electronic permittivity and Born charges", "method": {"name": "HSE06 perturbation theory, with the ions held, on the structure from r²SCAN+U (U = 2.5 eV on Fe), in its magnetic order", "program": "dft", "known_error": "In our tests of HSE06 on 15 magnetic insulators, beside four in which it gave no value or didn't finish, the electronic permittivity was typically 6% from the measured one, and no crystal's mean error was much over 10%, except in two compounds of Eu, whose values were 20 and 51% too high."}, "notes": ["The indices and the reflectance, at normal incidence, hold well below the gap and above the vibrations, and the polarisability is by Clausius and Mossotti's relation. A single permittivity is a mean over directions, and the single index and the reflectance follow from the mean electronic permittivity. The principal indices are listed lowest first, and the birefringence is their spread.", "Tensors have x along a and y in the plane of a and b, and a Born tensor is that of the atom at its site's listed position, with a row for each direction of the field. An element's sites are numbered in the structure's order.", "The structure's stability wasn't tested in HSE06.", "The remaining notes are on the crystal's structure and ground state.", "In our tests on oxides, the gap in r²SCAN with a U missed measured ones by 0.5 eV on average, and was about as often too wide as too narrow.", "r²SCAN+U can choose the wrong magnetic order, or give one to a crystal that really has none."], "values": {"electronic_permittivity": 3.27, "refractive_index": 1.81, "principal_refractive_indices": [1.788, 1.799, 1.834], "birefringence": 0.046, "reflectance_below_the_gap": 0.083, "electronic_polarisability_Å3_per_formula_unit": 7.78, "electronic_permittivity_tensor": [[3.36, 0, 0], [0, 3.24, 0], [0, 0, 3.2]], "born_charges_e": [{"site": "Fe", "mean": 2.51, "tensor": [[2.36, 0, 0], [0, 2.79, -0.42], [0, 0.58, 2.39]]}, {"site": "Se", "mean": 3.61, "tensor": [[3.88, 0, 0], [0, 3.61, 0], [0, 0, 3.33]]}, {"site": "O1", "mean": -1.47, "tensor": [[-1.01, 0, 0], [0, -1.9, -0.54], [0, -0.71, -1.5]]}, {"site": "O2", "mean": -1.59, "tensor": [[-2.11, -0.57, 0], [-0.61, -1.3, 0], [0, 0, -1.36]]}]}, "structure": {"cell": {"a": 5.547, "b": 8.262, "c": 6.613}, "sites": [["Fe", "4a", 0, 0, 0], ["Se", "4c", 0, 0.3512, 0.25], ["O", "8f", 0, 0.2448, 0.0421], ["O", "8g", 0.2455, 0.468, 0.25]], "relaxed_in": "r²SCAN+U (U = 2.5 eV on Fe)", "starting_structure": "a calculated one from the Materials Project"}, "ground_state": {"method": "r²SCAN+U", "program": "dft", "energy_above_hull_meV_per_atom": 76, "magnetic_order": "antiferromagnetic"}, "run_times": {"this_property": ["HSE06 single point (12 atoms, 32 k-points, spin-polarised): 68 s on 16 vCPUs (AMD EPYC).", "HSE06 DFPT permittivity and Born charges with their ground state (12 atoms, 32 k-points, further k-points of its own for the field's response, spin-polarised): 2.8 min on 16 vCPUs (AMD EPYC).", "Together these used 63 vCPU-minutes."]}}